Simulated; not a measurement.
{"formula": "PdAg2Zn3", "space_group": "P4/mmm", "property": "orbital make-up of the electronic states", "method": {"name": "r²SCAN, with Löwdin's projections of the states", "program": "our DFT code", "known_error": "In our tests on 61 crystals, our DFT code and VASP agreed within 0.05 eV on a centre and 1 point on a share nine times in ten, but another choice of orbitals often changes a share by 10 to 60% of itself, and typically moves a centre by 0.1 eV, or by 0.3 for an early metal's d and 0.7 for a metal's p."}, "notes": ["Our DFT code projects the states on free atoms' orbitals, made orthogonal by Löwdin's method, and our own script averages over energy, so counts and shares are approximate.", "A shell's centre is the mean energy of the middle 80% of its filled states, over all its element's atoms, and its marks are the means around their 10% and 90% points. Its count includes its share of the bonds, so a formally empty shell has one too.", "In our tests against measurement (in arXiv:1505.05245 and arXiv:2007.11150), r²SCAN put the d states of Zn and Cd 1.6 to 3.2 eV too high.", "Energies are from the Fermi level, and states are counted down to −12 eV, or −17 for Zn 3d. A shell may have gaps between its marks, so its centre is a mean and needn't be a level. Weight in a distant band can pull a mark far out, and the centre too.", "Densities of states are of both spins, and are converged to about 5%, except beside narrow peaks and in dips. Those at the Fermi level are averaged over about 0.1 eV, so beside a steep edge they take in its tail."], "caution": "Some of these results are doubtful; see the notes after them.", "values": {"filled_shells": {"Pd 4d": {"electrons_per_atom": 9.6, "centre_eV": -3.3, "lower_mark_eV": -5.5, "upper_mark_eV": -2.0}, "Ag 4d": {"electrons_per_atom": 9.9, "centre_eV": -5.42, "lower_mark_eV": -7.0, "upper_mark_eV": -4.4}, "Zn 3d": {"electrons_per_atom": 10.0, "centre_eV": -7.71, "lower_mark_eV": -8.1, "upper_mark_eV": -6.8}}, "states_at_the_fermi_level_per_eV_per_atom": 0.29, "mean_states_per_eV_per_atom_in_ranges_from_the_fermi_level": {"−1.5 to 0 eV": 0.29, "−0.3 to 0 eV": 0.3, "0 to 0.3 eV": 0.28, "0 to 1.5 eV": 0.24}, "shares_at_the_fermi_level_percent": {"Pd 4d": 13, "Ag 4d": 4, "Zn 3d": 1, "the rest": 81}, "states_at_the_fermi_level_per_eV_per_atom_of_its_element": {"Pd 4d": 0.23, "Ag 4d": 0.038, "Zn 3d": 0.005}}, "structure": {"cell": {"a": 3.047, "c": 9.703}, "sites": [["Pd", "1a", 0, 0, 0], ["Ag", "2g", 0, 0, 0.3262], ["Zn", "1d", 0.5, 0.5, 0.5], ["Zn", "2h", 0.5, 0.5, 0.1526]], "relaxed_in": "r²SCAN", "starting_structure": "a calculated one from the Alexandria database"}, "ground_state": {"method": "r²SCAN", "program": "our DFT code", "energy_above_hull_meV_per_atom": 37, "magnetic_order": "none"}, "notes_on_the_results": {"notes": ["Within 1.5 eV of the Fermi level the density of states, per eV and atom and averaged over about 0.1 eV, is highest (0.31) at −0.45 eV. Within 1.5 eV of the Fermi level it is lowest (0.20) at the upper end of that range.", "The rest of the states lies in shells that aren't named, such as most elements' outer s, or in no orbital, as between the atoms. At the Fermi level it is so large that the named shells are a poor description. Most metals' empty p shells aren't projected on, so their neighbours' counts and shares take in part of that weight."]}, "run_times": {"this_property": ["Our DFT code, r²SCAN single point with density of states (6 atoms, 576 k-points, 3,388-point k-mesh for the density of states): 19 s on 4 vCPUs (AMD EPYC)."]}}